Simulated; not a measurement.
{"formula": "LaMg2NbN4", "space_group": "Pmn2_1", "property": "point defect", "of": {"defect": "Eu on La's site"}, "method": {"name": "HSE06 supercell at one k-point, with the atoms held where r²SCAN left them after a search in PBEsol, and corrected for its size", "program": "VASP 6.6.1, with our DFT code for the band gap and the permittivities, and pydefect 0.10.1 for the correction", "known_error": "Levels of a 4f shell weren't checked against measurement, but in r²SCAN Eu's lay 1.1 and 2.9 eV nearer the valence band, in two crystals, than an empirical model of spectra puts them."}, "notes": ["Charges from +2 to −2 were calculated, in a supercell of 64 atoms whose images lie 10.9 Å apart. There, at one mean-value k-point, away from Γ, VASP relaxed 19 defect structures with PBEsol, and then, with r²SCAN, the best at each charge that the defect held. A relaxation stops, often at its first step in the second functional, once it is predicted to gain under 4 meV more in the first or 8 meV in the second, and that gain is counted. One that runs out of steps may have up to 50 meV left. The size correction (after Kumagai and Oba) uses a static permittivity of 11.6 to 15.5 by axis.", "Each charge's spin was set by Hund's rule. An electron that might trap itself beside it wasn't sought. Only the nearest neighbours are listed, so longer bonds may be left out.", "The remaining notes are on the crystal's structure and ground state.", "The gap in r²SCAN is typically 20 to 30% too narrow, by our tests."], "caution": "Some of these results are doubtful; see the notes after them.", "values": {"host_band_gap_eV": 3.5, "stable_charges": [0, -1], "transition_levels": [{"charges": "0/-1", "above_valence_band_eV": 2.27, "below_conduction_band_eV": 1.24}]}, "structure": {"cell": {"a": 7.4, "b": 5.938, "c": 5.465}, "sites": [["La", "2a", 0, 0.1776, 0], ["Mg", "4b", 0.2493, 0.3316, 0.4846], ["Nb", "2a", 0, 0.8056, 0.4797], ["N", "2a", 0, 0.1352, 0.5322], ["N", "2a", 0, 0.786, 0.1245], ["N", "4b", 0.2162, 0.6608, 0.6055]], "relaxed_in": "r²SCAN", "starting_structure": "a calculated one from the Alexandria database"}, "ground_state": {"method": "r²SCAN", "program": "our DFT code", "energy_above_hull_meV_per_atom": 10, "magnetic_order": "none"}, "notes_on_the_results": {"notes": ["VASP then ran HSE06 on two of the defect's structures and on the perfect cell, with the atoms held. Those are the states that were stable in r²SCAN or might become so, with any other spin that lay lowest in PBEsol but that neither of the two could hold, and the hybrid hasn't tested any other charge. The valence-band top is the perfect cell's highest level, moved by r²SCAN's step from its k-point to the true top, and the gap of 3.5 eV is HSE06's by our DFT code.", "As the Fermi level rises through the gap, the defect's charge goes from 0 to −1. (0/−1) lies 2.27 eV above the valence-band top and 1.24 eV below the conduction-band bottom. No positive state was found to be stable in the gap.", "Counting from the valence-band top, the study from r²SCAN's energies, in the same gap, has (0/−1) at 2.07 eV.", "At a charge of 0, with six unpaired electrons and 98% of the atoms' spin on one Eu, it has 4 N at 2.32 to 2.47 Å, where La had 4 N at 2.38 to 2.57 Å. At a charge of −1, with seven unpaired electrons and 98% of the atoms' spin on one Eu, it has 4 N at 2.38 to 2.55 Å, where La had 4 N at 2.38 to 2.57 Å.", "Where Eu has a partly filled d or f shell, its levels are less sure, since its structures and spins come from semilocal functionals, and a hybrid too can misplace such a shell. Spin–orbit coupling is left out, though it is strong in the f shell of Eu. Much of the conduction-band bottom lies on La, whose 4f levels r²SCAN misplaces, so the defect's levels are less sure than usual.", "HSE06 often makes so wide a gap too narrow, by a few tenths of an eV or, in the widest, by over 2 eV, so levels may lie further from one edge or both than is given, and one just inside the true gap may be missed."]}, "run_times": {"this_property": ["Our DFT code, r²SCAN single point (16 atoms, 36 k-points): 10 s on 4 vCPUs (AMD EPYC).", "Our DFT code, HSE06 single point with band energies (16 atoms, 54 k-points, bands at 2 k-points): 1.7 min on 16 vCPUs (Intel Xeon).", "Our DFT code, r²SCAN single point with band energies (16 atoms, 72 k-points, bands at 4 k-points): 28 s on 4 vCPUs (Intel Xeon).", "Our DFT code, r²SCAN DFPT Γ-point phonons, permittivity and Born charges with their ground state (16 atoms, 36 k-points, further k-points of its own for the field's response): 41 s on 16 vCPUs (Intel Xeon).", "pydefect, finite-size charge corrections, 19 runs: 2 to 4 s each on 4 vCPUs, summing to 52 s.", "Its runs, timed or not, include those on the perfect crystal, and the semilocal search for the defect's structures."]}}